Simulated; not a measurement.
{"formula": "Cs5Au4At", "space_group": "I4/m", "property": "Mössbauer parameters", "of": {"nucleus": "197Au"}, "method": {"name": "r²SCAN", "program": "dft", "known_error": "Those of linear gold(I) were 11 to 38% too small, and those of square-planar gold(III) up to 1.9 mm/s off, most of all where the measured one is near zero."}, "notes": ["Spin–orbit coupling is left out, which can move the gradients at and beside Au and At. In our tests it moved some heavy elements' by next to nothing, and Bi's in Bi₂Se₃ by over half.", "The line was fitted to shifts from −1.47 to +2.45 mm/s, so one outside that range may be further off.", "The remaining notes are on the crystal's structure and ground state.", "Nearly all the compounds of At from which the hull is built are copies of like elements' compounds, so a missing competing phase is likelier than usual.", "Spin–orbit coupling, left out unless a result names it, is strong in At. In our r²SCAN tests it raised four astatides' formation energies by 0.2 eV per At atom, lowered KAtF₄'s by as much, and narrowed the astatides' gaps by up to 0.9 eV.", "In an intermetallic compound, boride, carbide or silicide of a transition metal, the gap in r²SCAN can be too wide as well as too narrow.", "With spin–orbit coupling a gap in r²SCAN is usually too narrow, so it needn't be nearer the real one than the gap without."], "structure": {"cell": {"a": 11.723, "c": 7.478}, "sites": [["Cs", "2a", 0, 0, 0], ["Cs", "8h", 0.1858, 0.3938, 0], ["Au", "8h", 0.1064, 0.6993, 0], ["At", "2b", 0, 0, 0.5]], "relaxed_in": "r²SCAN", "starting_structure": "a guess, made by putting other elements into another crystal's structure, with its cell estimated from like compounds, by learned potentials and a fit to DFT's volumes"}, "values": {"sites": {"Au": {"isomer_shift_mm_per_s": null, "quadrupole_splitting_mm_per_s": 0.08, "Vzz_1e21_V_per_m2": 0.74, "asymmetry": 0.42, "Vzz_axis": "at right angles to c"}}}, "ground_state": {"method": "r²SCAN", "program": "dft", "energy_above_hull_meV_per_atom": 63, "magnetic_order": "none"}, "notes_on_the_results": {"notes": ["The parameters are for atoms at rest. Velocities are for the γ ray of 77.3 keV. The splitting has the sign of eQVzz, for the ground level's tabulated quadrupole moment Q of +547 mb (Stone, IAEA, INDC(NDS)-0833, 2021).", "At Au the isomer shift comes out as +8.37 mm/s.", "By Löwdin's projections in the DFT code, Au's d orbitals hold 9.85 electrons, and dxy + dx²−y² − (dxz + dyz)/2 − dz² is +0.01, with z along the axis of Vzz. These counts move charge from anions to cations, so they compare only between sites with like neighbours, and to about 0.03 electron. A positive imbalance makes Vzz more positive, but uneven p orbitals, which aren't counted, often outweigh it.", "The isomer shift is against a source in Pt, from the density at the nucleus by a straight line that is fitted to the measured shifts of 12 sites. It misses those by nearly a fifth of their range, so the shift isn't given as a value."]}, "run_times": {"this_property": ["r²SCAN single point with electric field gradients (10 atoms, 96 k-points): 32 s on 4 vCPUs (Intel Xeon).", "r²SCAN single point (10 atoms, 96 k-points): 40 s on 4 vCPUs (Intel Xeon).", "Together these used 4.8 vCPU-minutes."]}}